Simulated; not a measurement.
{"material": "amorphous SiO₂/largely crystalline HfO₂ with an oxide layer of 50% Be and 50% Nb", "family": "dipole layers between amorphous silica and largely crystalline hafnia", "design": {"dopant": "Nb", "codopant": "Be", "share": 50}, "added_cations_1e14_per_cm2": {"Be": 3.63, "Nb": 3.63}, "method": "Learned potentials made this structure. NEP89 quenched the two films, and PET-MAD relaxed them, and then, with every mass set to 25 u, melted the middle of the stack at 5000 K, held it at 3200 K for 4.5 ps, cooled it to 1400 K in 9 ps and then to 100 K, and relaxed it. r²SCAN at 500 eV (PAW, Γ point, dipole correction) then relaxed it for up to 12 steps, towards 0.12 eV/Å. Atoms tagged 0 stayed where the potentials put them, and those tagged 2 moved as one body. The undoped stacks' and crystalline oxides' values were calculated beforehand in the DFT code, with the same PAW files. A threshold shift is the vacuum step of a blank, which is the same stack with a layer of HfO₂, less this stack's.", "check_against_measurements": "This method missed its check: for six elements, differences between mean shifts were 0.32 V off, where 0.25 was allowed and predicting no change gives 0.44. That supports a large change's direction, and not its size. The other quantities are unchecked. No measured shift was compared for Be. No measured shift was compared for Nb.", "limits": "There is no silicon channel, gate metal or fixed charge, and the layer was put at the interface by hand. The potentials have no explicit long-range electrostatics. PET-MAD's energies favour large dipoles more than r²SCAN's do, so it probably exaggerates differences between layers. The slab's free faces can set its gap. The melt's height is fixed by an assumed volume for each oxide, which the added thickness mostly repeats.", "note": "This is one small glass. Its step scatters from glass to glass by 0.6 to 1.2 V, depending on the layer, so only the mean of many is a prediction. A state's shares are as the DFT code divides it among the atoms, and another division would give other shares.", "zero_of_the_shifts": "The blank only adds HfO₂ to HfO₂, which should shift nothing, yet its vacuum step lies 0.26 ± 0.05 V from that of the stack with no layer, for an unknown cause. So the zero of these shifts is unsure by about that much, and those from the blank were mostly more negative than the measured ones. This layer's mean shift is negative from the blank and positive from the stack with no layer, so the calculation doesn't show which way it moves a threshold.", "threshold_shift_of_all_cells_V": {"mean": -0.103, "standard_error": 0.074, "cells": 126, "mean_from_the_stack_with_no_layer": 0.166}, "r2SCAN": {"vacuum_step_hafnia_less_silica_eV": -0.613, "slab_gap_eV": 2.988, "highest_filled_state_shares": {"Si": 0.0, "O": 0.95, "Hf": 0.05, "Nb": 0.0, "Be": 0.0}, "lowest_empty_state_shares": {"Si": 0.02, "O": 0.33, "Hf": 0.05, "Nb": 0.6, "Be": 0.0}, "threshold_shift_V": -1.409, "largest_force_left_eV_per_angstrom": 0.103, "dopants": {"Be": {"effective_coordination_number": 3.37, "oxygen_bond_angstrom": 1.594, "share_of_its_oxygens_on_Si": 0.4, "share_of_its_oxygens_on_Hf": 0.6}, "Nb": {"effective_coordination_number": 4.16, "oxygen_bond_angstrom": 1.882, "share_of_its_oxygens_on_Si": 0.35, "share_of_its_oxygens_on_Hf": 0.53}}, "Si_O_Si_bridges": 42, "oxygens_on_one_Si": 12, "O_O_bonds": 0}, "structure_from_the_learned_potentials": {"cell_angstrom": [10.5, 10.5, 29.0], "elements": "Si O O Si O O Si O O O O O O O O O O O Si Si O Si O O O O Si Si O O Si O O Si Si O Si O Si Si O O O O Si Si O O O O O O O Si Si O O O Si Si Si O O Si O O O Si O O O Si O Hf Hf O Hf O O O Hf O O Hf O O O O O O Hf Hf Hf O O O O Hf O Hf Hf O O Hf Hf O O Hf O Hf Hf O Hf O Hf O Hf O O O O O Hf O O Hf O O O Hf O O O O O O O O O O O Hf O Hf O Nb Be Nb O O O Be O O O O O O Nb O O Be Nb O O Be", "tags": "1101100101110010011011110110010001000101000001111001001000110110100010101112221221122122211212112222111212211222211211112211221211212112212211121111111111111111111111", "positions_angstrom": [[2.341, 10.485, 10.925], [3.453, 6.615, 10.073], [6.627, 9.704, 5.617], [9.979, 9.976, 13.712], [7.715, 6.885, 12.032], [6.718, 4.893, 7.811], [4.509, 2.993, 8.524], [5.916, 2.856, 9.307], [7.6, 8.615, 7.908], [10.164, 5.622, 17.68], [3.756, 5.193, 12.345], [6.64, 8.542, 10.235], [5.556, 5.339, 5.473], [1.045, 4.351, 6.134], [3.741, 10.003, 10.171], [8.348, 3.036, 8.474], [1.243, 9.675, 5.748], [7.963, 4.502, 12.971], [0.499, 5.544, 11.105], [0.204, 8.68, 6.524], [5.178, 7.267, 11.914], [8.952, 0.986, 11.13], [2.627, 5.337, 14.745], [0.824, 6.87, 10.2], [4.457, 6.346, 7.593], [9.741, 0.095, 12.223], [3.736, 6.665, 11.662], [7.862, 9.688, 6.694], [9.864, 2.401, 6.437], [1.241, 4.136, 10.772], [4.021, 10.445, 8.633], [7.293, 3.114, 6.026], [2.915, 6.08, 5.5], [0.898, 2.7, 10.065], [3.371, 5.82, 8.656], [4.822, 3.277, 6.944], [7.117, 3.914, 9.054], [0.168, 8.534, 13.488], [1.555, 5.878, 6.39], [8.029, 5.367, 11.591], [3.652, 4.265, 9.073], [3.831, 10.454, 5.513], [1.917, 5.953, 7.971], [3.85, 1.557, 8.723], [6.113, 4.17, 6.472], [3.98, 4.882, 13.924], [7.093, 4.767, 10.425], [9.445, 5.244, 10.875], [3.838, 3.27, 14.258], [1.891, 1.73, 6.366], [5.171, 9.845, 7.652], [1.923, 1.518, 10.543], [8.015, 0.734, 7.182], [0.844, 2.901, 6.87], [6.562, 7.99, 11.735], [9.223, 9.119, 6.016], [2.683, 10.059, 7.798], [0.941, 3.118, 8.484], [0.319, 8.342, 9.68], [7.947, 9.06, 9.467], [2.395, 0.167, 6.311], [0.718, 5.846, 12.687], [8.251, 0.115, 9.939], [8.362, 2.306, 7.003], [1.174, 9.453, 10.483], [4.749, 7.971, 5.594], [0.517, 7.113, 6.132], [4.431, 6.442, 5.979], [9.24, 8.268, 10.027], [0.293, 8.938, 8.131], [9.943, 2.114, 10.517], [5.069, 9.499, 6.053], [10.134, 7.372, 19.907], [6.124, 1.882, 19.334], [0.471, 2.026, 15.782], [3.638, 9.111, 21.707], [4.756, 7.363, 21.996], [6.121, 0.36, 23.468], [4.503, 5.258, 17.229], [3.637, 5.617, 21.708], [4.754, 0.362, 21.993], [7.4, 7.692, 19.719], [7.834, 1.769, 12.056], [7.419, 9.106, 23.097], [3.638, 2.114, 21.706], [2.652, 5.247, 19.031], [8.889, 5.609, 21.708], [6.165, 2.106, 21.51], [8.564, 0.356, 23.519], [9.118, 2.338, 14.863], [0.47, 1.95, 19.171], [2.171, 9.11, 23.101], [0.744, 5.769, 19.414], [3.314, 3.864, 23.52], [1.878, 8.467, 15.607], [5.083, 2.17, 17.512], [8.563, 3.854, 23.518], [4.753, 3.865, 21.994], [8.568, 7.358, 23.525], [7.416, 2.105, 23.094], [3.752, 6.907, 18.244], [3.222, 0.298, 15.456], [5.307, 5.538, 14.532], [2.168, 2.112, 23.096], [0.248, 7.259, 16.622], [0.872, 3.862, 23.47], [8.89, 9.106, 21.707], [8.959, 9.031, 19.234], [1.72, 7.365, 17.992], [10.008, 7.358, 21.999], [10.004, 3.857, 21.994], [0.919, 9.101, 21.517], [7.419, 5.607, 23.097], [10.007, 0.259, 19.823], [5.768, 8.977, 19.241], [3.32, 7.364, 23.527], [2.405, 9.848, 16.983], [5.902, 0.137, 15.602], [9.558, 8.596, 17.382], [5.001, 0.31, 19.875], [6.167, 9.104, 21.513], [6.126, 7.358, 23.47], [4.606, 1.793, 15.602], [10.261, 3.929, 19.776], [6.122, 3.861, 23.468], [2.168, 5.613, 23.1], [7.323, 10.191, 18.834], [0.915, 2.106, 21.512], [7.635, 4.728, 16.558], [6.158, 6.053, 16.25], [6.166, 5.608, 21.512], [2.337, 2.372, 19.155], [0.916, 5.606, 21.514], [1.042, 0.695, 17.454], [2.734, 2.852, 16.443], [3.314, 0.364, 23.518], [8.888, 2.105, 21.704], [2.626, 10.378, 12.53], [0.877, 7.357, 23.475], [0.873, 0.362, 23.469], [10.185, 2.86, 17.45], [3.593, 3.568, 18.263], [4.661, 7.294, 19.927], [10.004, 0.356, 21.995], [7.874, 2.548, 18.636], [2.813, 9.014, 13.873], [7.143, 6.208, 20.195], [8.632, 4.162, 18.054], [7.722, 5.161, 19.252], [3.808, 9.11, 18.12], [1.003, 3.565, 14.65], [2.494, 3.718, 15.154], [5.636, 7.532, 17.536], [2.743, 7.635, 12.554], [0.479, 0.369, 14.619], [6.675, 9.253, 12.728], [0.078, 6.271, 14.91], [6.259, 2.504, 14.54], [7.817, 2.757, 13.679], [4.514, 8.772, 14.268], [7.049, 7.644, 15.295], [0.169, 7.029, 13.572], [6.732, 9.31, 14.632], [4.988, 3.514, 19.755], [8.535, 9.925, 14.496], [1.053, 5.135, 14.243]]}, "structure_after_r2SCAN": {"cell_angstrom": [10.5, 10.5, 29.0], "elements": "Si O O Si O O Si O O O O O O O O O O O Si Si O Si O O O O Si Si O O Si O O Si Si O Si O Si Si O O O O Si Si O O O O O O O Si Si O O O Si Si Si O O Si O O O Si O O O Si O Hf Hf O Hf O O O Hf O O Hf O O O O O O Hf Hf Hf O O O O Hf O Hf Hf O O Hf Hf O O Hf O Hf Hf O Hf O Hf O Hf O O O O O Hf O O Hf O O O Hf O O O O O O O O O O O Hf O Hf O Nb Be Nb O O O Be O O O O O O Nb O O Be Nb O O Be", "tags": "1101100101110010011011110110010001000101000001111001001000110110100010101112221221122122211212112222111212211222211211112211221211212112212211121111111111111111111111", "positions_angstrom": [[2.34, 10.483, 10.92], [3.442, 6.667, 10.024], [6.627, 9.704, 5.617], [9.877, 9.925, 13.626], [7.729, 6.893, 11.993], [6.718, 4.893, 7.811], [4.509, 2.993, 8.524], [5.918, 2.852, 9.295], [7.6, 8.615, 7.908], [9.889, 5.575, 17.486], [3.613, 5.153, 12.217], [6.604, 8.488, 10.196], [5.556, 5.339, 5.473], [1.045, 4.351, 6.134], [3.742, 10.003, 10.167], [8.348, 3.036, 8.474], [1.243, 9.675, 5.748], [7.965, 4.514, 12.939], [0.456, 5.531, 11.024], [0.204, 8.68, 6.524], [5.185, 7.138, 11.889], [8.876, 0.999, 11.079], [2.462, 5.248, 14.619], [0.794, 6.86, 10.134], [4.457, 6.346, 7.593], [9.629, 0.09, 12.166], [3.702, 6.652, 11.614], [7.862, 9.688, 6.694], [9.864, 2.401, 6.437], [1.199, 4.115, 10.751], [4.021, 10.445, 8.633], [7.293, 3.114, 6.026], [2.915, 6.08, 5.5], [0.877, 2.676, 10.055], [3.371, 5.82, 8.656], [4.822, 3.277, 6.944], [7.117, 3.914, 9.054], [0.067, 8.5, 13.34], [1.555, 5.878, 6.39], [8.02, 5.368, 11.56], [3.652, 4.265, 9.073], [3.831, 10.454, 5.513], [1.917, 5.953, 7.971], [3.85, 1.557, 8.723], [6.113, 4.17, 6.472], [3.81, 4.802, 13.789], [7.05, 4.772, 10.419], [9.404, 5.231, 10.776], [3.647, 3.187, 14.08], [1.891, 1.73, 6.366], [5.171, 9.845, 7.652], [1.914, 1.511, 10.532], [8.015, 0.734, 7.182], [0.844, 2.901, 6.87], [6.526, 7.942, 11.698], [9.223, 9.119, 6.016], [2.683, 10.059, 7.798], [0.941, 3.118, 8.484], [0.305, 8.353, 9.679], [7.915, 9.052, 9.468], [2.395, 0.167, 6.311], [0.655, 5.848, 12.593], [8.161, 0.12, 9.903], [8.362, 2.306, 7.003], [1.176, 9.449, 10.478], [4.749, 7.971, 5.594], [0.517, 7.113, 6.132], [4.431, 6.442, 5.979], [9.228, 8.306, 10.037], [0.293, 8.938, 8.131], [9.919, 2.076, 10.462], [5.069, 9.499, 6.053], [9.858, 7.302, 19.683], [5.867, 1.809, 19.134], [0.322, 1.992, 15.651], [3.353, 9.043, 21.482], [4.47, 7.295, 21.771], [5.835, 0.292, 23.243], [4.312, 5.174, 17.047], [3.351, 5.548, 21.483], [4.468, 0.294, 21.768], [7.124, 7.623, 19.514], [7.755, 1.823, 11.952], [7.134, 9.037, 22.872], [3.353, 2.046, 21.481], [2.382, 5.198, 18.767], [8.603, 5.541, 21.483], [5.879, 2.038, 21.285], [8.278, 0.288, 23.294], [8.936, 2.217, 14.751], [0.204, 1.899, 18.995], [1.885, 9.042, 22.876], [0.481, 5.708, 19.21], [3.029, 3.796, 23.295], [1.74, 8.36, 15.443], [4.845, 2.114, 17.31], [8.278, 3.786, 23.293], [4.468, 3.796, 21.769], [8.282, 7.29, 23.3], [7.13, 2.037, 22.869], [3.508, 6.84, 18.011], [3.069, 0.155, 15.362], [5.143, 5.453, 14.386], [1.882, 2.044, 22.871], [-0.011, 7.208, 16.465], [0.586, 3.794, 23.245], [8.604, 9.037, 21.482], [8.687, 8.975, 19.036], [1.458, 7.349, 17.814], [9.722, 7.289, 21.774], [9.718, 3.789, 21.77], [0.633, 9.032, 21.292], [7.133, 5.538, 22.872], [9.718, 0.198, 19.613], [5.502, 8.914, 19.03], [3.034, 7.296, 23.302], [2.13, 9.746, 16.865], [5.781, 0.105, 15.461], [9.312, 8.571, 17.187], [4.727, 0.255, 19.653], [5.881, 9.036, 21.288], [5.841, 7.29, 23.245], [4.433, 1.694, 15.421], [9.956, 3.887, 19.566], [5.836, 3.792, 23.243], [1.882, 5.544, 22.875], [7.049, 10.123, 18.615], [0.629, 2.038, 21.287], [7.429, 4.582, 16.292], [5.974, 5.972, 16.096], [5.88, 5.539, 21.287], [2.052, 2.389, 18.963], [0.63, 5.538, 21.289], [0.824, 0.655, 17.329], [2.475, 2.746, 16.23], [3.028, 0.295, 23.293], [8.602, 2.037, 21.479], [2.618, 10.381, 12.519], [0.591, 7.289, 23.25], [0.587, 0.294, 23.244], [9.957, 2.826, 17.267], [3.346, 3.519, 18.055], [4.394, 7.206, 19.699], [9.718, 0.288, 21.77], [7.628, 2.477, 18.449], [2.775, 8.981, 13.834], [6.833, 6.144, 19.96], [8.378, 4.084, 17.844], [7.393, 5.122, 18.968], [3.552, 9.039, 17.96], [0.795, 3.513, 14.442], [2.291, 3.619, 14.936], [5.375, 7.491, 17.312], [2.716, 7.639, 12.466], [0.38, 0.308, 14.539], [6.576, 9.223, 12.669], [-0.111, 6.21, 14.761], [6.066, 2.467, 14.364], [7.67, 2.76, 13.6], [4.468, 8.675, 14.237], [6.944, 7.546, 15.197], [0.06, 7.011, 13.46], [6.644, 9.239, 14.568], [4.716, 3.445, 19.543], [8.453, 9.814, 14.43], [0.88, 5.087, 14.106]]}, "run_times": ["melt and quench of 2 cells with the learned potential PET-MAD, 64 runs (166 atoms): 3,505 to 8,430 s each on 4 vCPUs (AMD EPYC).", "r²SCAN relaxation, 128 runs (166 atoms): 115 to 928 s each on 16 vCPUs (AMD EPYC, Intel Xeon).", "HSE06 single point, 4 runs (166 atoms): 408 to 660 s each on 16 vCPUs (AMD EPYC, Intel Xeon)."]}